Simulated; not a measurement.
{"formula": "CdS", "space_group": "P6_3mc", "property": "relaxed structure and ground state", "method": {"name": "revPBE+D3", "program": "dft", "in_general": "The crystal is relaxed with density functional theory in a plane-wave PAW code, using revPBE+D3, with spin. That is revPBE, a GGA functional, with the D3(BJ) correction for dispersion forces. DFT starts from a learned potential's guess (PET-MAD or PET-OMat) where that lies near the starting structure, and from the starting structure too where the guess goes far. A few collinear magnetic orders are tried wherever a moment survives, and the relaxation keeps the starting symmetry unless such an order lowers it. All this is at 0 K, for perfectly ordered crystals, without zero-point energy, spin–orbit coupling or a Hubbard U."}, "structure": {"cell": {"a": 4.131, "c": 6.729}, "sites": [["Cd", "2b", "1/3", "2/3", 0], ["S", "2b", "1/3", "2/3", 0.3761]], "relaxed_in": "revPBE+D3", "starting_structure": "a measured one from the Crystallography Open Database", "before_relaxation": {"space_group": "P6_3mc", "cell": {"a": 4.15, "c": 6.737}, "sites": [["Cd", "2b", "1/3", "2/3", 0], ["S", "2b", "1/3", "2/3", 0.375]]}}, "values": {"volume_Å3_per_atom": 24.86, "density_g_per_cm3": 4.82, "formation_energy_eV_per_atom": -0.62, "band_gap_eV": 1.36, "least_direct_gap_eV": 1.36, "magnetic_order": "none"}, "measured": ["Measured at an unlisted temperature: a = 4.150 Å and c = 6.737 Å (Ulrich and Zachariasen, Zeitschrift für Kristallographie, 1925; COD 1011054). Cells that old were often given in kX units, and so may be 0.2% too short. The relaxed volume is 1.0% smaller. In the measured cell, the relaxed fractional coordinates put every atom within 0.01 Å of its measured place."], "notes_on_the_results": {"notes": ["Relaxed CdS: space group P6_3mc, 4 atoms in the primitive cell, 24.86 Å³ per atom, 4.82 g/cm³", "Neighbours: Cd has 4 S at 2.53 Å [CdS₄ tetrahedron]. S has 4 Cd at 2.53 Å.", "Formation energy: −0.620 eV per atom, from hcp Cd (space group P6_3/mmc) and orthorhombic S₈ (space group Fddd).", "Magnetism: no moments survive from a start with parallel spins.", "Band gap (revPBE+D3): 1.36 eV, direct, at Γ."]}, "run_times": {"this_calculation": ["revPBE+D3 single point, 2 runs (4 atoms): 4 s (486 k-points) and 5 s (144 k-points, spin-polarised) on 4 vCPUs (Intel Xeon).", "revPBE+D3 relaxation (4 atoms, 144 k-points, 5 steps): 6 s on 4 vCPUs (Intel Xeon).", "revPBE+D3 single point with band energies, 2 runs (4 atoms, 144 k-points): 3 s (bands at 64 k-points) and 3 s (bands at 3 k-points) on 4 vCPUs (Intel Xeon).", "s-dftd3, D3 dispersion energies at several volumes (4 atoms): 1 s on 4 vCPUs (AMD EPYC).", "Together these used 88 vCPU-seconds."]}}